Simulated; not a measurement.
{"material": "amorphous B₇₄N₂₆ at 3.061 g/cm³", "nominal_atomic_percent": {"B": 74.0, "N": 26.0}, "how_its_cells_were_made": "Learned potentials (NEPs) cooled 6 melts of about 100 atoms (starting temperature 3800 to 4600 K) at 8.7 to 36 K/ps, at the stated density. Of several coolings of each, the amorphous one of lowest energy was annealed by the learned potential PET-MAD. The amorphous ones were 6 from NEP89. VASP, in r²SCAN+rVV10 without spin, then relaxed each glass's atoms at 0 K. Springs hindered gas molecules from forming while it was hot. The density is an input. So fast a quench leaves far more dangling bonds than a real film has, and the composition may really crystallise or unmix.", "cell": "Number 5 of 6. One cell's values scatter about the glass's.", "atoms_in_the_cell": {"B": 74, "N": 26}, "structure": {"method": "A learned potential's quench, last relaxed in r²SCAN+rVV10 by our DFT code.", "cubic_cell_side_angstrom": 8.579, "positions_angstrom": {"B": [[3.08, 6.37, 6.87], [3.27, 0.69, 5.89], [4.22, 1.22, 2.27], [3.39, 7.56, 0.15], [7.28, 3.74, 6.47], [6.72, 1.16, 1.7], [2.19, 7.95, 6.29], [5.01, 7.82, 0.96], [2.4, 0.85, 1.23], [4.6, 1.64, 4.71], [6.47, 0.25, 5.62], [3.7, 4.78, 7.57], [4.41, 1.26, 8.25], [6.54, 6.12, 0.84], [4.03, 5.25, 5.86], [1.32, 4.62, 5.64], [5.75, 3.95, 5.45], [7.0, 2.26, 7.15], [7.06, 5.22, 3.56], [6.25, 7.55, 8.34], [5.86, 7.86, 3.2], [2.67, 6.22, 2.88], [3.92, 7.82, 6.64], [4.75, 4.02, 1.56], [4.58, 2.49, 6.82], [6.38, 2.92, 1.72], [3.02, 5.95, 8.57], [6.07, 6.18, 5.6], [6.53, 6.37, 7.18], [7.08, 4.2, 0.61], [8.19, 3.58, 8.15], [7.93, 2.8, 5.11], [3.57, 5.2, 4.17], [1.64, 0.24, 3.54], [1.21, 4.44, 8.18], [3.16, 3.31, 3.29], [1.32, 2.33, 4.88], [3.44, 3.77, 5.16], [5.16, 5.16, 3.24], [0.26, 4.94, 6.9], [5.45, 4.85, 0.08], [1.68, 0.63, 5.16], [8.22, 4.59, 5.37], [8.2, 6.44, 7.2], [6.05, 2.87, 3.35], [4.73, 6.36, 4.64], [2.56, 5.24, 1.58], [8.27, 0.17, 1.9], [0.82, 4.39, 3.83], [5.58, 7.7, 6.55], [1.25, 7.11, 3.23], [4.72, 8.29, 8.02], [0.35, 2.03, 0.07], [7.61, 0.92, 3.43], [5.67, 3.25, 0.34], [2.25, 2.53, 7.1], [4.7, 0.07, 5.21], [3.36, 7.72, 3.0], [5.1, 5.71, 1.6], [7.85, 6.03, 2.01], [8.0, 3.49, 2.09], [1.02, 7.6, 4.96], [2.75, 2.89, 0.83], [6.26, 6.37, 2.57], [3.74, 6.6, 1.53], [1.7, 6.31, 5.93], [0.72, 2.35, 2.4], [5.65, 4.92, 6.84], [1.4, 8.53, 7.62], [7.56, 8.54, 8.1], [0.96, 7.11, 0.62], [8.0, 7.24, 4.72], [0.31, 1.38, 6.09], [1.77, 5.73, 4.24]], "N": [[4.5, 7.71, 4.03], [3.71, 1.69, 0.89], [7.88, 0.91, 0.65], [8.32, 4.73, 2.8], [7.03, 8.3, 4.24], [2.9, 0.47, 2.62], [2.54, 3.64, 8.06], [6.01, 4.2, 3.99], [7.45, 5.86, 4.84], [4.45, 2.21, 3.36], [0.2, 7.23, 1.99], [3.46, 1.67, 7.05], [0.45, 0.92, 2.92], [5.59, 2.3, 7.8], [7.46, 0.9, 6.63], [1.56, 3.01, 3.52], [3.23, 3.88, 1.86], [0.17, 7.59, 7.93], [2.08, 8.25, 0.39], [5.44, 0.27, 2.0], [2.1, 3.3, 5.74], [1.06, 1.53, 7.4], [1.48, 2.1, 1.13], [4.69, 2.92, 5.5], [7.17, 2.19, 4.06], [1.56, 5.62, 0.5]]}}, "density": {"method": "It's an input.", "g_per_cm3": 3.06}, "pressure": {"method": "The static pressure at that density, in r²SCAN+rVV10 by our DFT code.", "known_error": "It was within 1.5 GPa of VASP's in 19 films. It depends on the quench, and isn't a prediction of a deposited film's stress.", "caution": "Some of these results are doubtful; see the notes after them.", "gpa": 17.4, "notes_on_the_results": {"caution": ["At this density the quenched network is strongly compressed, so the values below aren't those of a film that is free of stress."]}}, "thermal_conductivity": {"method": "Calculated by the harmonic theory of Allen and Feldman, in r²SCAN+rVV10 without spin, by our plane-wave PAW DFT code. That relaxed the cell's atoms again at its volume, to 0.003 eV/Å, and found its force constants by perturbation theory, at 500 eV and the k-point (¼, ¼, ¼). They were interpolated to 4×4×4 wavevectors, with the long-ranged forces of the Born charges. A mode's diffusivity sums its couplings to the others by the heat flux, and we gave that sum's delta function a Gaussian's standard deviation of 2.5 meV, which is four spacings of the lower half of the modes. The modes have Bose–Einstein statistics, and the structure is frozen at every temperature. Anharmonicity, the long free paths of sound waves, any electrons' heat and a film's interfaces are left out.", "known_error": "It failed its check, and can read far too low. For 17 films of silicon nitride, silicon and carbon at room temperature, it gave a median 0.7 of the measured value, and 0.4 to 1.0 for eight in ten. It told them apart no better than one constant does. Hydrogenated silicon came out at a third of the measured value, and a bulk diamond-like carbon at under a tenth. Three carbon films read 0.8 to 1.5 at room temperature, and 0.4 to 0.9 at 100 K.", "cautions": ["Some of these results are doubtful; see the notes after them."], "at_300_k_w_per_m_k": 2.14, "along_x_y_and_z_at_300_k_w_per_m_k": [2.02, 2.26, 2.13], "by_temperature_w_per_m_k": {"100 K": 0.5, "150 K": 0.964, "200 K": 1.42, "250 K": 1.81, "300 K": 2.14, "400 K": 2.6, "500 K": 2.88, "600 K": 3.07}, "notes_on_the_results": {"cautions": ["In this cell, halving or doubling the Gaussian changes the value at 300 K by 13%.", "In this cell, halving or doubling the Gaussian changes the value at 100 K by 38%."]}}, "dielectric_response": {"method": "Perturbation theory in r²SCAN+rVV10 by our DFT code, on a shifted 2×2×2 mesh, with the ions' part from the harmonic modes at Γ. One soft mode can dominate that part in a cell.", "known_error": "These weren't checked against measurements, and defect levels in a quenched cell's gap can inflate them. In 16 cells the electronic constant was a median 7% above that of a method in VASP, and the static one 11%.", "electronic_dielectric_constant": 12.6, "static_dielectric_constant": 18.3, "mean_born_charges_e": {"B": 0.84, "N": -2.39}}, "run_times": ["r²SCAN+rVV10 relaxation, perturbation theory with a field and Allen–Feldman sums in our DFT code (100 atoms): 264 s on 16 vCPUs (AMD EPYC)."]}